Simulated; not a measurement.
{"formula": "CoTcF6", "space_group": "R-3", "property": "electric field gradients and quadrupole couplings", "method": {"name": "r²SCAN+U (U = 2.3 eV on Co)", "program": "dft", "known_error": "In our tests on 74 crystals, none a known magnet or with a U, 83 quadrupole couplings lay typically 10% from the measured ones, but small ones can be far off, and in four salts with nearly degenerate d orbitals Fe's Mössbauer splittings were mostly 1.6 to 3 times too large."}, "notes": ["The gradients are for atoms at rest. Vzz is the tensor's principal value of largest size. A coupling is the size of eQVzz/h, for the isotope's tabulated quadrupole moment Q (Stone, IAEA, INDC(NDS)-0833, 2021).", "The gradients are those of the magnetic state, whose order, uneven filling of the orbitals or slight distortion can give a site a gradient or an asymmetry that the structure's symmetry forbids. Where it makes a site's atoms differ, the largest is given. An NQR line leaves out the hyperfine field of that order, which would split it.", "The remaining notes are on the crystal's structure and ground state.", "r²SCAN+U can choose the wrong magnetic order, or give one to a crystal that really has none."], "caution": "The crystal's structure or ground state is in some doubt; see the notes after the results.", "values": {"sites": {"Co": {"Vzz_1e21_V_per_m2": 8.98, "asymmetry": 0.0, "Vzz_axis": "along c", "isotope": "59Co", "quadrupole_coupling_size_MHz": 91.2, "highest_NQR_line_MHz": 19.5}, "Tc": {"Vzz_1e21_V_per_m2": -0.34, "asymmetry": 0.0, "isotope": "99Tc", "quadrupole_coupling_size_MHz": 1.06, "highest_NQR_line_MHz": 0.176}, "F": {"Vzz_1e21_V_per_m2": 12.9, "asymmetry": 0.2}}}, "structure": {"cell": {"a": 5.14, "c": 13.727}, "sites": [["Co", "3a", 0, 0, 0], ["Tc", "3b", 0, 0, 0.5], ["F", "18f", 0.0099, 0.3759, 0.2486]], "relaxed_in": "r²SCAN+U (U = 2.3 eV on Co)", "starting_structure": "a calculated one from the Alexandria database"}, "ground_state": {"method": "r²SCAN+U", "program": "dft", "energy_above_hull_meV_per_atom": 0, "magnetic_order": "ferrimagnetic"}, "notes_on_the_results": {"notes": ["By Löwdin's projections, Co's d orbitals hold 7.16 electrons, and dxy + dx²−y² − (dxz + dyz)/2 − dz² is +0.34, with z along the axis of Vzz. These counts move charge from anions to cations, so they compare only between sites with like neighbours, and to about 0.03 electron. A positive imbalance makes Vzz more positive, but uneven p orbitals, which aren't counted, often outweigh it.", "The remaining notes are on the crystal's structure and ground state.", "The electrons with a U may settle in several states, and this is the lowest that a search found in this cell.", "The crystal has moments on Tc, which has no U, and in our tests on such compounds the gap in r²SCAN+U was typically a third of HSE06's."]}, "run_times": {"this_property": ["r²SCAN+U single point with electric field gradients (8 atoms, 432 k-points, spin-polarised): 44 s on 4 vCPUs (Intel Xeon).", "r²SCAN+U single point (8 atoms, 432 k-points, spin-polarised): 57 s on 4 vCPUs (Intel Xeon).", "Together these used 6.7 vCPU-minutes."]}}